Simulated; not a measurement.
{"material": "amorphous B₀.₈Zn₀.₂O₁.₄ on GaN", "family": "amorphous insulators on GaN and silicon carbide", "design": {"channel": "GaN", "host": "B", "guest": "Zn", "share": 0.2, "nitrogen": 0}, "what": "one periodic stack of amorphous B₀.₈Zn₀.₂O₁.₄ and GaN(0001), with two interfaces", "formula": "Ga120Zn12B48H18N120O93", "method": "Quenched from the melt with the learned potential PET-MAD, and partly relaxed in r²SCAN with the channel's inner planes held. The barriers use this stack's line-up, HSE06 edges for the channel, and dielectric-dependent PBE0 edges for the vibrating glass. The channel is two mirrored halves, whose backs are capped with hydrogen and face each other across a gap.", "check_against_measurements": {"summary": "Barriers for holes were compared with 18 photoemission values from three groups, mostly of simple oxides on GaN. A change of insulator within one group's values was 0.63 eV off, against 1.03 eV for predicting no change, but among the metal oxides alone it was hardly better than predicting no change. Barriers for electrons failed the same check (1.6 eV off, no better than no change), and oxynitrides, the interface's own dipole and the other properties are unchecked.", "properties": {"barrier for holes": {"bar": "missed, with an error in a change of 0.63 eV, where 0.5 was allowed and predicting no change gives 1.03", "least_change_taken_as_resolved": "0.65 eV"}}, "failed": {"barrier for electrons": "an error in a change of 1.63 eV, against a bar of 0.50 and 1.60 for predicting no change"}}, "known_limit": "Against 12 measured cases on GaN and SiC, ten of this method's conduction edges were within about 0.8 eV, as often high as low. MgO's was about 3 eV too low, and that of an oxide of Al and Ti 1.5 eV too high. So a change in the barrier for electrons between insulators was no better than predicting none.", "caveats": ["By our own rule, a cell is partly crystallised if its cations' strongest Bragg peak is over half a perfect crystal's. Glassy ones have 0.15 to 0.4 of it, and some lie between.", "The hybrid's gaps of these glasses can miss those of real films by about 2 eV either way. Silica's is 9.9 eV against a measured 8.9 (Afanas'ev and Stesmans, 2000), and MgO's barriers on GaN are 2.3 eV for holes and 0.1 for electrons, against a measured 1.2 and 2.8 (Supardan and colleagues, 2019)."], "quench_ps": 14.1, "partly_crystallised": false, "strongest_bragg_peak_of_the_cations": 0.135, "barriers_ev": {"electrons": 2.957, "holes": 2.343}, "r2scan_gap_at_one_k_point_ev": 2.115, "largest_force_left_ev_angstrom": 0.11, "structure_from_learned_potential": {"lattice_angstrom": [[9.567, 5.524, 0.0], [-9.567, 5.524, 0.0], [0.0, 0.0, 49.974]], "sites_fractional": [["Ga", 0.9972, 0.4972, 0.561], ["Ga", 0.1621, 0.8259, 0.5585], ["Ga", 0.0009, 0.9996, 0.5626], ["Ga", 0.1731, 0.3367, 0.5625], ["Ga", 0.3276, 0.6646, 0.5601], ["Ga", 0.3307, 0.1631, 0.5597], ["Ga", 0.5002, 0.5054, 0.56], ["Ga", 0.6683, 0.8304, 0.5635], ["Ga", 0.5008, 0.9941, 0.5603], ["Ga", 0.6566, 0.3264, 0.56], ["Ga", 0.8277, 0.6608, 0.5627], ["Ga", 0.8374, 0.1667, 0.5584], ["N", 0.1603, 0.6606, 0.5466], ["N", 0.3341, 0.9964, 0.5482], ["N", 0.1656, 0.1655, 0.5489], ["N", 0.3324, 0.502, 0.5478], ["N", 0.5019, 0.8291, 0.5488], ["N", 0.495, 0.3332, 0.5482], ["N", 0.6694, 0.6691, 0.5479], ["N", 0.8344, 0.9972, 0.5491], ["N", 0.6659, 0.1641, 0.5483], ["N", 0.8264, 0.4925, 0.549], ["N", 0.9955, 0.8304, 0.5495], ["N", 0.0049, 0.3338, 0.5485], ["Ga", 0.1659, 0.6654, 0.5085], ["Ga", 0.3338, 0.9996, 0.509], ["Ga", 0.1658, 0.1667, 0.5097], ["Ga", 0.3328, 0.5001, 0.5092], ["Ga", 0.501, 0.8322, 0.5097], ["Ga", 0.4995, 0.334, 0.5091], ["Ga", 0.6677, 0.6678, 0.5095], ["Ga", 0.8332, 0.9983, 0.5098], ["Ga", 0.6665, 0.1664, 0.509], ["Ga", 0.8328, 0.4997, 0.5097], ["Ga", 0.9984, 0.8328, 0.5099], ["Ga", 0.002, 0.3344, 0.5095], ["N", 0.0, 0.5, 0.4967], ["N", 0.1667, 0.8333, 0.4967], ["N", 0.0, 0.0, 0.4967], ["N", 0.1667, 0.3333, 0.4967], ["N", 0.3333, 0.6667, 0.4967], ["N", 0.3333, 0.1667, 0.4967], ["N", 0.5, 0.5, 0.4967], ["N", 0.6667, 0.8333, 0.4967], ["N", 0.5, 0.0, 0.4967], ["N", 0.6667, 0.3333, 0.4967], ["N", 0.8333, 0.6667, 0.4967], ["N", 0.8333, 0.1667, 0.4967], ["Ga", 0.0, 0.5, 0.4575], ["Ga", 0.1667, 0.8333, 0.4575], ["Ga", 0.0, 0.0, 0.4575], ["Ga", 0.1667, 0.3333, 0.4575], ["Ga", 0.3333, 0.6667, 0.4575], ["Ga", 0.3333, 0.1667, 0.4575], ["Ga", 0.5, 0.5, 0.4575], ["Ga", 0.6667, 0.8333, 0.4575], ["Ga", 0.5, 0.0, 0.4575], ["Ga", 0.6667, 0.3333, 0.4575], ["Ga", 0.8333, 0.6667, 0.4575], ["Ga", 0.8333, 0.1667, 0.4575], ["N", 0.1667, 0.6667, 0.4447], ["N", 0.3333, 1.0, 0.4447], ["N", 0.1667, 0.1667, 0.4447], ["N", 0.3333, 0.5, 0.4447], ["N", 0.5, 0.8333, 0.4447], ["N", 0.5, 0.3333, 0.4447], ["N", 0.6667, 0.6667, 0.4447], ["N", 0.8333, 1.0, 0.4447], ["N", 0.6667, 0.1667, 0.4447], ["N", 0.8333, 0.5, 0.4447], ["N", 0.0, 0.8333, 0.4447], ["N", 1.0, 0.3333, 0.4447], ["Ga", 0.1667, 0.6667, 0.4055], ["Ga", 0.3333, 1.0, 0.4055], ["Ga", 0.1667, 0.1667, 0.4055], ["Ga", 0.3333, 0.5, 0.4055], ["Ga", 0.5, 0.8333, 0.4055], ["Ga", 0.5, 0.3333, 0.4055], ["Ga", 0.6667, 0.6667, 0.4055], ["Ga", 0.8333, 1.0, 0.4055], ["Ga", 0.6667, 0.1667, 0.4055], ["Ga", 0.8333, 0.5, 0.4055], ["Ga", 0.0, 0.8333, 0.4055], ["Ga", 1.0, 0.3333, 0.4055], ["N", 0.0, 0.5, 0.3927], ["N", 0.1667, 0.8333, 0.3927], ["N", 0.0, 0.0, 0.3927], ["N", 0.1667, 0.3333, 0.3927], ["N", 0.3333, 0.6667, 0.3927], ["N", 0.3333, 0.1667, 0.3927], ["N", 0.5, 0.5, 0.3927], ["N", 0.6667, 0.8333, 0.3927], ["N", 0.5, 0.0, 0.3927], ["N", 0.6667, 0.3333, 0.3927], ["N", 0.8333, 0.6667, 0.3927], ["N", 0.8333, 0.1667, 0.3927], ["Ga", 0.0, 0.5, 0.3536], ["Ga", 0.1667, 0.8333, 0.3536], ["Ga", 0.0, 0.0, 0.3536], ["Ga", 0.1667, 0.3333, 0.3536], ["Ga", 0.3333, 0.6667, 0.3536], ["Ga", 0.3333, 0.1667, 0.3536], ["Ga", 0.5, 0.5, 0.3536], ["Ga", 0.6667, 0.8333, 0.3536], ["Ga", 0.5, 0.0, 0.3536], ["Ga", 0.6667, 0.3333, 0.3536], ["Ga", 0.8333, 0.6667, 0.3536], ["Ga", 0.8333, 0.1667, 0.3536], ["N", 0.1667, 0.6667, 0.3408], ["N", 0.3333, 1.0, 0.3408], ["N", 0.1667, 0.1667, 0.3408], ["N", 0.3333, 0.5, 0.3408], ["N", 0.5, 0.8333, 0.3408], ["N", 0.5, 0.3333, 0.3408], ["N", 0.6667, 0.6667, 0.3408], ["N", 0.8333, 1.0, 0.3408], ["N", 0.6667, 0.1667, 0.3408], ["N", 0.8333, 0.5, 0.3408], ["N", 0.0, 0.8333, 0.3408], ["N", 1.0, 0.3333, 0.3408], ["H", 0.3333, 1.0, 0.3203], ["H", 0.1667, 0.1667, 0.3203], ["H", 0.3333, 0.5, 0.3203], ["H", 0.5, 0.8333, 0.3203], ["H", 0.6667, 0.6667, 0.3203], ["H", 0.6667, 0.1667, 0.3203], ["H", 0.8333, 0.5, 0.3203], ["H", 0.0, 0.8333, 0.3203], ["H", 1.0, 0.3333, 0.3203], ["Ga", 0.0012, 0.502, 0.001], ["Ga", 0.1686, 0.8365, 0.9991], ["Ga", 0.0011, 0.9996, 0.9996], ["Ga", 0.1659, 0.3328, 0.0014], ["Ga", 0.3265, 0.6622, 0.9989], ["Ga", 0.3389, 0.1738, 0.0028], ["Ga", 0.5069, 0.5069, 0.0007], ["Ga", 0.6678, 0.8364, 0.9988], ["Ga", 0.5019, 0.0016, 0.9975], ["Ga", 0.6651, 0.3361, 0.0019], ["Ga", 0.8311, 0.6683, 0.0007], ["Ga", 0.8396, 0.1749, 0.9994], ["N", 0.1652, 0.6707, 0.0132], ["N", 0.3366, 0.0026, 0.0122], ["N", 0.1676, 0.1652, 0.0133], ["N", 0.3348, 0.5, 0.0122], ["N", 0.4963, 0.8322, 0.0109], ["N", 0.5028, 0.3393, 0.0147], ["N", 0.6691, 0.6751, 0.0142], ["N", 0.8365, 0.0056, 0.0115], ["N", 0.6687, 0.1672, 0.0119], ["N", 0.8337, 0.5009, 0.0128], ["N", 0.0016, 0.834, 0.0124], ["N", 0.0019, 0.338, 0.0141], ["Ga", 0.1668, 0.6676, 0.0519], ["Ga", 0.3341, 0.9995, 0.0515], ["Ga", 0.1664, 0.1661, 0.0522], ["Ga", 0.334, 0.5005, 0.0516], ["Ga", 0.4995, 0.833, 0.0508], ["Ga", 0.5006, 0.3347, 0.053], ["Ga", 0.6671, 0.6682, 0.0523], ["Ga", 0.8336, 0.0005, 0.0512], ["Ga", 0.6668, 0.1658, 0.0514], ["Ga", 0.8338, 0.5004, 0.052], ["Ga", 0.0006, 0.8334, 0.0516], ["Ga", 0.9999, 0.3338, 0.0524], ["N", 0.0, 0.5, 0.0648], ["N", 0.1667, 0.8333, 0.0648], ["N", 0.0, 0.0, 0.0648], ["N", 0.1667, 0.3333, 0.0648], ["N", 0.3333, 0.6667, 0.0648], ["N", 0.3333, 0.1667, 0.0648], ["N", 0.5, 0.5, 0.0648], ["N", 0.6667, 0.8333, 0.0648], ["N", 0.5, 0.0, 0.0648], ["N", 0.6667, 0.3333, 0.0648], ["N", 0.8333, 0.6667, 0.0648], ["N", 0.8333, 0.1667, 0.0648], ["Ga", 0.0, 0.5, 0.1039], ["Ga", 0.1667, 0.8333, 0.1039], ["Ga", 0.0, 0.0, 0.1039], ["Ga", 0.1667, 0.3333, 0.1039], ["Ga", 0.3333, 0.6667, 0.1039], ["Ga", 0.3333, 0.1667, 0.1039], ["Ga", 0.5, 0.5, 0.1039], ["Ga", 0.6667, 0.8333, 0.1039], ["Ga", 0.5, 0.0, 0.1039], ["Ga", 0.6667, 0.3333, 0.1039], ["Ga", 0.8333, 0.6667, 0.1039], ["Ga", 0.8333, 0.1667, 0.1039], ["N", 0.1667, 0.6667, 0.1167], ["N", 0.3333, 1.0, 0.1167], ["N", 0.1667, 0.1667, 0.1167], ["N", 0.3333, 0.5, 0.1167], ["N", 0.5, 0.8333, 0.1167], ["N", 0.5, 0.3333, 0.1167], ["N", 0.6667, 0.6667, 0.1167], ["N", 0.8333, 1.0, 0.1167], ["N", 0.6667, 0.1667, 0.1167], ["N", 0.8333, 0.5, 0.1167], ["N", 0.0, 0.8333, 0.1167], ["N", 1.0, 0.3333, 0.1167], ["Ga", 0.1667, 0.6667, 0.1559], ["Ga", 0.3333, 1.0, 0.1559], ["Ga", 0.1667, 0.1667, 0.1559], ["Ga", 0.3333, 0.5, 0.1559], ["Ga", 0.5, 0.8333, 0.1559], ["Ga", 0.5, 0.3333, 0.1559], ["Ga", 0.6667, 0.6667, 0.1559], ["Ga", 0.8333, 1.0, 0.1559], ["Ga", 0.6667, 0.1667, 0.1559], ["Ga", 0.8333, 0.5, 0.1559], ["Ga", 0.0, 0.8333, 0.1559], ["Ga", 1.0, 0.3333, 0.1559], ["N", 0.0, 0.5, 0.1687], ["N", 0.1667, 0.8333, 0.1687], ["N", 0.0, 0.0, 0.1687], ["N", 0.1667, 0.3333, 0.1687], ["N", 0.3333, 0.6667, 0.1687], ["N", 0.3333, 0.1667, 0.1687], ["N", 0.5, 0.5, 0.1687], ["N", 0.6667, 0.8333, 0.1687], ["N", 0.5, 0.0, 0.1687], ["N", 0.6667, 0.3333, 0.1687], ["N", 0.8333, 0.6667, 0.1687], ["N", 0.8333, 0.1667, 0.1687], ["Ga", 0.0, 0.5, 0.2079], ["Ga", 0.1667, 0.8333, 0.2079], ["Ga", 0.0, 0.0, 0.2079], ["Ga", 0.1667, 0.3333, 0.2079], ["Ga", 0.3333, 0.6667, 0.2079], ["Ga", 0.3333, 0.1667, 0.2079], ["Ga", 0.5, 0.5, 0.2079], ["Ga", 0.6667, 0.8333, 0.2079], ["Ga", 0.5, 0.0, 0.2079], ["Ga", 0.6667, 0.3333, 0.2079], ["Ga", 0.8333, 0.6667, 0.2079], ["Ga", 0.8333, 0.1667, 0.2079], ["N", 0.1667, 0.6667, 0.2207], ["N", 0.3333, 1.0, 0.2207], ["N", 0.1667, 0.1667, 0.2207], ["N", 0.3333, 0.5, 0.2207], ["N", 0.5, 0.8333, 0.2207], ["N", 0.5, 0.3333, 0.2207], ["N", 0.6667, 0.6667, 0.2207], ["N", 0.8333, 1.0, 0.2207], ["N", 0.6667, 0.1667, 0.2207], ["N", 0.8333, 0.5, 0.2207], ["N", 0.0, 0.8333, 0.2207], ["N", 1.0, 0.3333, 0.2207], ["H", 0.3333, 1.0, 0.2411], ["H", 0.1667, 0.1667, 0.2411], ["H", 0.3333, 0.5, 0.2411], ["H", 0.5, 0.8333, 0.2411], ["H", 0.6667, 0.6667, 0.2411], ["H", 0.6667, 0.1667, 0.2411], ["H", 0.8333, 0.5, 0.2411], ["H", 0.0, 0.8333, 0.2411], ["H", 1.0, 0.3333, 0.2411], ["O", 0.6125, 0.954, 0.6837], ["O", 0.7097, 0.3951, 0.7054], ["Zn", 0.7846, 0.6016, 0.7091], ["O", 0.185, 0.4196, 0.6414], ["B", 0.5178, 0.1483, 0.6573], ["B", 0.9735, 0.0055, 0.9389], ["B", 0.758, 0.5385, 0.6182], ["B", 0.6433, 0.9291, 0.7098], ["O", 0.8287, 0.4787, 0.6303], ["O", 0.7455, 0.4994, 0.9083], ["O", 0.9164, 0.2865, 0.7252], ["Zn", 0.1086, 0.9548, 0.7866], ["O", 0.1441, 0.205, 0.8564], ["O", 0.006, 0.5051, 0.9628], ["O", 0.2786, 0.0394, 0.7059], ["B", 0.4651, 0.2, 0.6099], ["O", 0.4882, 0.1415, 0.683], ["B", 0.0102, 0.2629, 0.9522], ["O", 0.1972, 0.3387, 0.6854], ["O", 0.3603, 0.016, 0.8515], ["O", 0.6591, 0.6416, 0.6868], ["B", 0.2038, 0.3436, 0.7125], ["O", 0.9804, 0.1553, 0.6284], ["O", 0.3085, 0.6961, 0.5953], ["B", 0.5081, 0.3736, 0.8797], ["O", 0.8639, 0.7279, 0.6625], ["O", 0.5853, 0.52, 0.8113], ["O", 0.4205, 0.7992, 0.8871], ["B", 0.1137, 0.2275, 0.9144], ["O", 0.4273, 0.9913, 0.7514], ["O", 0.1064, 0.8253, 0.7245], ["O", 0.6257, 0.4863, 0.629], ["O", 0.8771, 0.2217, 0.9623], ["O", 0.0229, 0.9918, 0.9628], ["B", 0.5164, 0.0228, 0.7688], ["O", 0.0898, 0.0945, 0.9214], ["Zn", 0.5076, 0.1967, 0.8433], ["B", 0.0954, 0.0858, 0.8418], ["Zn", 0.7324, 0.7379, 0.7722], ["O", 0.8134, 0.6321, 0.5983], ["O", 0.3867, 0.4094, 0.6316], ["O", 0.6649, 0.7388, 0.6445], ["O", 0.6154, 0.0513, 0.7862], ["O", 0.8032, 0.0312, 0.8031], ["B", 0.6585, 0.4473, 0.8084], ["B", 0.6557, 0.5515, 0.9089], ["B", 0.6201, 0.3389, 0.726], ["O", 0.7509, 0.0369, 0.7235], ["O", 0.66, 0.3744, 0.7523], ["B", 0.2596, 0.3944, 0.623], ["O", 0.7939, 0.1887, 0.6859], ["B", 0.7083, 0.3685, 0.8982], ["Zn", 0.2298, 0.0549, 0.9427], ["B", 0.7057, 0.879, 0.937], ["O", 0.3448, 0.8649, 0.627], ["Zn", 0.9134, 0.4209, 0.7011], ["O", 0.5467, 0.528, 0.9654], ["B", 0.487, 0.5071, 0.7927], ["O", 0.1607, 0.025, 0.7476], ["O", 0.5663, 0.7977, 0.7191], ["O", 0.7825, 0.6255, 0.7485], ["B", 0.2389, 0.3409, 0.7809], ["B", 0.4763, 0.8957, 0.6182], ["B", 0.68, 0.0858, 0.674], ["O", 0.1841, 0.1998, 0.7741], ["B", 0.9725, 0.8457, 0.6505], ["O", 0.3537, 0.3953, 0.7967], ["O", 0.2263, 0.3059, 0.8983], ["O", 0.5147, 0.0122, 0.9607], ["O", 0.8461, 0.9544, 0.9288], ["O", 0.2064, 0.3496, 0.5981], ["B", 0.1846, 0.8145, 0.9362], ["O", 0.6711, 0.6444, 0.9273], ["Zn", 0.4978, 0.663, 0.6902], ["B", 0.5135, 0.0572, 0.9357], ["B", 0.5098, 0.4837, 0.6181], ["O", 0.0957, 0.49, 0.6787], ["O", 0.8414, 0.1804, 0.5953], ["O", 0.6389, 0.3198, 0.9647], ["O", 0.9977, 0.5004, 0.5971], ["O", 0.3771, 0.2027, 0.9657], ["O", 0.0352, 0.0109, 0.5997], ["B", 0.2115, 0.616, 0.6855], ["Zn", 0.4734, 0.7372, 0.755], ["O", 0.1714, 0.8148, 0.5952], ["O", 0.2484, 0.4685, 0.7252], ["O", 0.4773, 0.2438, 0.7233], ["O", 0.2238, 0.9136, 0.9164], ["Zn", 0.3374, 0.9132, 0.8857], ["O", 0.5422, 0.4949, 0.8917], ["B", 0.6449, 0.809, 0.6237], ["B", 0.1768, 0.1586, 0.7482], ["B", 0.1407, 0.6003, 0.953], ["O", 0.1784, 0.4095, 0.7706], ["B", 0.6893, 0.9777, 0.787], ["O", 0.5357, 0.9923, 0.5973], ["O", 0.6285, 0.3296, 0.8206], ["O", 0.6124, 0.8435, 0.9165], ["B", 0.2462, 0.9875, 0.8351], ["O", 0.1458, 0.6792, 0.9311], ["O", 0.6255, 0.1197, 0.651], ["Zn", 0.6845, 0.1721, 0.6136], ["O", 0.249, 0.9705, 0.8086], ["O", 0.7694, 0.3011, 0.9072], ["B", 0.2645, 0.78, 0.6058], ["O", 0.0123, 0.075, 0.8209], ["O", 0.1241, 0.2898, 0.9663], ["O", 0.5234, 0.9997, 0.9125], ["O", 0.2812, 0.646, 0.7553], ["O", 0.4538, 0.1749, 0.637], ["B", 0.9273, 0.2288, 0.6179], ["O", 0.5141, 0.5471, 0.5948], ["O", 0.5935, 0.2675, 0.597], ["O", 0.6455, 0.8609, 0.7729], ["O", 0.5472, 0.8454, 0.6313], ["O", 0.4929, 0.1715, 0.9308], ["O", 0.5942, 0.315, 0.8793], ["B", 0.2518, 0.2693, 0.8739], ["O", 0.0277, 0.2715, 0.9245], ["B", 0.9044, 0.9947, 0.8041], ["O", 0.9355, 0.9442, 0.6432], ["O", 0.3834, 0.2968, 0.8662], ["O", 0.7078, 0.8414, 0.5996], ["O", 0.9103, 0.8957, 0.7884], ["B", 0.9804, 0.0344, 0.6226], ["O", 0.2592, 0.621, 0.9646], ["B", 0.1886, 0.9638, 0.7256], ["O", 0.9667, 0.6146, 0.7038], ["O", 0.3396, 0.1426, 0.5971], ["B", 0.1935, 0.4401, 0.6687], ["B", 0.6745, 0.6109, 0.9542], ["B", 0.8258, 0.1715, 0.7132], ["O", 0.1002, 0.8672, 0.6475], ["O", 0.8032, 0.6581, 0.9649], ["O", 0.2154, 0.7249, 0.6984], ["B", 0.0965, 0.7205, 0.7083], ["O", 0.1784, 0.2217, 0.7253], ["O", 0.1878, 0.8659, 0.9619], ["B", 0.4129, 0.1442, 0.7046], ["B", 0.5171, 0.8708, 0.9056], ["B", 0.7295, 0.7036, 0.6636], ["O", 0.3214, 0.6017, 0.6758], ["Zn", 0.8321, 0.3597, 0.9424], ["B", 0.5066, 0.2386, 0.9547], ["O", 0.9157, 0.3293, 0.6317], ["O", 0.7691, 0.513, 0.7899], ["Zn", 0.1917, 0.9747, 0.6177], ["O", 0.6691, 0.8476, 0.9627], ["B", 0.2355, 0.5119, 0.751], ["B", 0.9202, 0.4451, 0.619], ["O", 0.1333, 0.9884, 0.8477], ["O", 0.5243, 0.5929, 0.7713], ["B", 0.7413, 0.505, 0.7631]]}, "structure_after_r2scan": {"lattice_angstrom": [[9.567, 5.524, 0.0], [-9.567, 5.524, 0.0], [0.0, 0.0, 49.974]], "sites_fractional": [["Ga", 0.9965, 0.496, 0.5614], ["Ga", 0.1614, 0.8247, 0.5589], ["Ga", 0.0003, 0.9986, 0.5627], ["Ga", 0.1734, 0.3364, 0.5627], ["Ga", 0.3274, 0.6637, 0.5604], ["Ga", 0.3299, 0.1616, 0.56], ["Ga", 0.4999, 0.504, 0.5602], ["Ga", 0.6676, 0.8291, 0.5636], ["Ga", 0.5002, 0.9931, 0.5608], ["Ga", 0.6558, 0.325, 0.5604], ["Ga", 0.8271, 0.6593, 0.5631], ["Ga", 0.8366, 0.1653, 0.5589], ["N", 0.1596, 0.6594, 0.5469], ["N", 0.3333, 0.995, 0.5484], ["N", 0.1653, 0.1648, 0.5491], ["N", 0.3326, 0.5016, 0.5479], ["N", 0.5013, 0.8286, 0.5489], ["N", 0.4944, 0.3317, 0.5484], ["N", 0.6692, 0.668, 0.5481], ["N", 0.8339, 0.9962, 0.5492], ["N", 0.6654, 0.1629, 0.5485], ["N", 0.8259, 0.4915, 0.5492], ["N", 0.9951, 0.8293, 0.5496], ["N", 0.0043, 0.3327, 0.5487], ["Ga", 0.1658, 0.6652, 0.5087], ["Ga", 0.3338, 0.9994, 0.5092], ["Ga", 0.1659, 0.1668, 0.5098], ["Ga", 0.3329, 0.5002, 0.5094], ["Ga", 0.5009, 0.8323, 0.5098], ["Ga", 0.4994, 0.3338, 0.5092], ["Ga", 0.6677, 0.6678, 0.5097], ["Ga", 0.8332, 0.9983, 0.5099], ["Ga", 0.6664, 0.1663, 0.5092], ["Ga", 0.8327, 0.4995, 0.5099], ["Ga", 0.9982, 0.8326, 0.51], ["Ga", 0.0019, 0.3343, 0.5097], ["N", 0.0, 0.5, 0.4967], ["N", 0.1667, 0.8333, 0.4967], ["N", 0.0, 0.0, 0.4967], ["N", 0.1667, 0.3333, 0.4967], ["N", 0.3333, 0.6667, 0.4967], ["N", 0.3333, 0.1667, 0.4967], ["N", 0.5, 0.5, 0.4967], ["N", 0.6667, 0.8333, 0.4967], ["N", 0.5, 0.0, 0.4967], ["N", 0.6667, 0.3333, 0.4967], ["N", 0.8333, 0.6667, 0.4967], ["N", 0.8333, 0.1667, 0.4967], ["Ga", 0.0, 0.5, 0.4575], ["Ga", 0.1667, 0.8333, 0.4575], ["Ga", 0.0, 0.0, 0.4575], ["Ga", 0.1667, 0.3333, 0.4575], ["Ga", 0.3333, 0.6667, 0.4575], ["Ga", 0.3333, 0.1667, 0.4575], ["Ga", 0.5, 0.5, 0.4575], ["Ga", 0.6667, 0.8333, 0.4575], ["Ga", 0.5, 0.0, 0.4575], ["Ga", 0.6667, 0.3333, 0.4575], ["Ga", 0.8333, 0.6667, 0.4575], ["Ga", 0.8333, 0.1667, 0.4575], ["N", 0.1667, 0.6667, 0.4447], ["N", 0.3333, 1.0, 0.4447], ["N", 0.1667, 0.1667, 0.4447], ["N", 0.3333, 0.5, 0.4447], ["N", 0.5, 0.8333, 0.4447], ["N", 0.5, 0.3333, 0.4447], ["N", 0.6667, 0.6667, 0.4447], ["N", 0.8333, 1.0, 0.4447], ["N", 0.6667, 0.1667, 0.4447], ["N", 0.8333, 0.5, 0.4447], ["N", 0.0, 0.8333, 0.4447], ["N", 1.0, 0.3333, 0.4447], ["Ga", 0.1667, 0.6667, 0.4055], ["Ga", 0.3333, 1.0, 0.4055], ["Ga", 0.1667, 0.1667, 0.4055], ["Ga", 0.3333, 0.5, 0.4055], ["Ga", 0.5, 0.8333, 0.4055], ["Ga", 0.5, 0.3333, 0.4055], ["Ga", 0.6667, 0.6667, 0.4055], ["Ga", 0.8333, 1.0, 0.4055], ["Ga", 0.6667, 0.1667, 0.4055], ["Ga", 0.8333, 0.5, 0.4055], ["Ga", 0.0, 0.8333, 0.4055], ["Ga", 1.0, 0.3333, 0.4055], ["N", 0.0, 0.5, 0.3927], ["N", 0.1667, 0.8333, 0.3927], ["N", 0.0, 0.0, 0.3927], ["N", 0.1667, 0.3333, 0.3927], ["N", 0.3333, 0.6667, 0.3927], ["N", 0.3333, 0.1667, 0.3927], ["N", 0.5, 0.5, 0.3927], ["N", 0.6667, 0.8333, 0.3927], ["N", 0.5, 0.0, 0.3927], ["N", 0.6667, 0.3333, 0.3927], ["N", 0.8333, 0.6667, 0.3927], ["N", 0.8333, 0.1667, 0.3927], ["Ga", 0.0, 0.5, 0.3536], ["Ga", 0.1667, 0.8333, 0.3536], ["Ga", 0.0, 0.0, 0.3536], ["Ga", 0.1667, 0.3333, 0.3536], ["Ga", 0.3333, 0.6667, 0.3536], ["Ga", 0.3333, 0.1667, 0.3536], ["Ga", 0.5, 0.5, 0.3536], ["Ga", 0.6667, 0.8333, 0.3536], ["Ga", 0.5, 0.0, 0.3536], ["Ga", 0.6667, 0.3333, 0.3536], ["Ga", 0.8333, 0.6667, 0.3536], ["Ga", 0.8333, 0.1667, 0.3536], ["N", 0.1667, 0.6667, 0.3408], ["N", 0.3333, 1.0, 0.3408], ["N", 0.1667, 0.1667, 0.3408], ["N", 0.3333, 0.5, 0.3408], ["N", 0.5, 0.8333, 0.3408], ["N", 0.5, 0.3333, 0.3408], ["N", 0.6667, 0.6667, 0.3408], ["N", 0.8333, 1.0, 0.3408], ["N", 0.6667, 0.1667, 0.3408], ["N", 0.8333, 0.5, 0.3408], ["N", 0.0, 0.8333, 0.3408], ["N", 1.0, 0.3333, 0.3408], ["H", 0.3333, 1.0, 0.3203], ["H", 0.1667, 0.1667, 0.3203], ["H", 0.3333, 0.5, 0.3203], ["H", 0.5, 0.8333, 0.3203], ["H", 0.6667, 0.6667, 0.3203], ["H", 0.6667, 0.1667, 0.3203], ["H", 0.8333, 0.5, 0.3203], ["H", 0.0, 0.8333, 0.3203], ["H", 1.0, 0.3333, 0.3203], ["Ga", 0.0019, 0.5031, 0.001], ["Ga", 0.1691, 0.8377, 0.9991], ["Ga", 0.0008, 0.0, 0.9998], ["Ga", 0.1658, 0.3331, 0.0016], ["Ga", 0.3268, 0.6629, 0.9989], ["Ga", 0.3392, 0.1746, 0.0028], ["Ga", 0.5075, 0.5075, 0.0005], ["Ga", 0.6683, 0.8371, 0.999], ["Ga", 0.5024, 0.0024, 0.9978], ["Ga", 0.6656, 0.3364, 0.0021], ["Ga", 0.8313, 0.6688, 0.0007], ["Ga", 0.8396, 0.1757, 0.9997], ["N", 0.1658, 0.6718, 0.0132], ["N", 0.3371, 0.0035, 0.0122], ["N", 0.1679, 0.1657, 0.0133], ["N", 0.3353, 0.5007, 0.0122], ["N", 0.4968, 0.8328, 0.011], ["N", 0.5033, 0.3401, 0.0147], ["N", 0.6695, 0.6756, 0.0143], ["N", 0.8367, 0.0066, 0.0117], ["N", 0.669, 0.1678, 0.0122], ["N", 0.8344, 0.5015, 0.0129], ["N", 0.0019, 0.8346, 0.0124], ["N", 0.0022, 0.3391, 0.0142], ["Ga", 0.1667, 0.6677, 0.0519], ["Ga", 0.3341, 0.9996, 0.0515], ["Ga", 0.1664, 0.1661, 0.0522], ["Ga", 0.3341, 0.5006, 0.0515], ["Ga", 0.4994, 0.8331, 0.0508], ["Ga", 0.5006, 0.3349, 0.0529], ["Ga", 0.667, 0.6681, 0.0523], ["Ga", 0.8337, 0.0007, 0.0513], ["Ga", 0.6668, 0.166, 0.0515], ["Ga", 0.8338, 0.5005, 0.052], ["Ga", 0.0005, 0.8334, 0.0516], ["Ga", 0.9999, 0.334, 0.0525], ["N", 0.0, 0.5, 0.0648], ["N", 0.1667, 0.8333, 0.0648], ["N", 0.0, 0.0, 0.0648], ["N", 0.1667, 0.3333, 0.0648], ["N", 0.3333, 0.6667, 0.0648], ["N", 0.3333, 0.1667, 0.0648], ["N", 0.5, 0.5, 0.0648], ["N", 0.6667, 0.8333, 0.0648], ["N", 0.5, 0.0, 0.0648], ["N", 0.6667, 0.3333, 0.0648], ["N", 0.8333, 0.6667, 0.0648], ["N", 0.8333, 0.1667, 0.0648], ["Ga", 0.0, 0.5, 0.1039], ["Ga", 0.1667, 0.8333, 0.1039], ["Ga", 0.0, 0.0, 0.1039], ["Ga", 0.1667, 0.3333, 0.1039], ["Ga", 0.3333, 0.6667, 0.1039], ["Ga", 0.3333, 0.1667, 0.1039], ["Ga", 0.5, 0.5, 0.1039], ["Ga", 0.6667, 0.8333, 0.1039], ["Ga", 0.5, 0.0, 0.1039], ["Ga", 0.6667, 0.3333, 0.1039], ["Ga", 0.8333, 0.6667, 0.1039], ["Ga", 0.8333, 0.1667, 0.1039], ["N", 0.1667, 0.6667, 0.1167], ["N", 0.3333, 1.0, 0.1167], ["N", 0.1667, 0.1667, 0.1167], ["N", 0.3333, 0.5, 0.1167], ["N", 0.5, 0.8333, 0.1167], ["N", 0.5, 0.3333, 0.1167], ["N", 0.6667, 0.6667, 0.1167], ["N", 0.8333, 1.0, 0.1167], ["N", 0.6667, 0.1667, 0.1167], ["N", 0.8333, 0.5, 0.1167], ["N", 0.0, 0.8333, 0.1167], ["N", 1.0, 0.3333, 0.1167], ["Ga", 0.1667, 0.6667, 0.1559], ["Ga", 0.3333, 1.0, 0.1559], ["Ga", 0.1667, 0.1667, 0.1559], ["Ga", 0.3333, 0.5, 0.1559], ["Ga", 0.5, 0.8333, 0.1559], ["Ga", 0.5, 0.3333, 0.1559], ["Ga", 0.6667, 0.6667, 0.1559], ["Ga", 0.8333, 1.0, 0.1559], ["Ga", 0.6667, 0.1667, 0.1559], ["Ga", 0.8333, 0.5, 0.1559], ["Ga", 0.0, 0.8333, 0.1559], ["Ga", 1.0, 0.3333, 0.1559], ["N", 0.0, 0.5, 0.1687], ["N", 0.1667, 0.8333, 0.1687], ["N", 0.0, 0.0, 0.1687], ["N", 0.1667, 0.3333, 0.1687], ["N", 0.3333, 0.6667, 0.1687], ["N", 0.3333, 0.1667, 0.1687], ["N", 0.5, 0.5, 0.1687], ["N", 0.6667, 0.8333, 0.1687], ["N", 0.5, 0.0, 0.1687], ["N", 0.6667, 0.3333, 0.1687], ["N", 0.8333, 0.6667, 0.1687], ["N", 0.8333, 0.1667, 0.1687], ["Ga", 0.0, 0.5, 0.2079], ["Ga", 0.1667, 0.8333, 0.2079], ["Ga", 0.0, 0.0, 0.2079], ["Ga", 0.1667, 0.3333, 0.2079], ["Ga", 0.3333, 0.6667, 0.2079], ["Ga", 0.3333, 0.1667, 0.2079], ["Ga", 0.5, 0.5, 0.2079], ["Ga", 0.6667, 0.8333, 0.2079], ["Ga", 0.5, 0.0, 0.2079], ["Ga", 0.6667, 0.3333, 0.2079], ["Ga", 0.8333, 0.6667, 0.2079], ["Ga", 0.8333, 0.1667, 0.2079], ["N", 0.1667, 0.6667, 0.2207], ["N", 0.3333, 1.0, 0.2207], ["N", 0.1667, 0.1667, 0.2207], ["N", 0.3333, 0.5, 0.2207], ["N", 0.5, 0.8333, 0.2207], ["N", 0.5, 0.3333, 0.2207], ["N", 0.6667, 0.6667, 0.2207], ["N", 0.8333, 1.0, 0.2207], ["N", 0.6667, 0.1667, 0.2207], ["N", 0.8333, 0.5, 0.2207], ["N", 0.0, 0.8333, 0.2207], ["N", 1.0, 0.3333, 0.2207], ["H", 0.3333, 1.0, 0.2411], ["H", 0.1667, 0.1667, 0.2411], ["H", 0.3333, 0.5, 0.2411], ["H", 0.5, 0.8333, 0.2411], ["H", 0.6667, 0.6667, 0.2411], ["H", 0.6667, 0.1667, 0.2411], ["H", 0.8333, 0.5, 0.2411], ["H", 0.0, 0.8333, 0.2411], ["H", 1.0, 0.3333, 0.2411], ["O", 0.6045, 0.9537, 0.6864], ["O", 0.7098, 0.3963, 0.7093], ["Zn", 0.7782, 0.6033, 0.709], ["O", 0.1868, 0.4321, 0.6406], ["B", 0.5186, 0.153, 0.6576], ["B", 0.9739, 0.0102, 0.9393], ["B", 0.7579, 0.5383, 0.6189], ["B", 0.6484, 0.929, 0.7113], ["O", 0.8318, 0.4827, 0.6314], ["O", 0.7354, 0.4855, 0.9118], ["O", 0.9214, 0.288, 0.7249], ["Zn", 0.1446, 0.9924, 0.7875], ["O", 0.1436, 0.2057, 0.8601], ["O", 0.0058, 0.5055, 0.9628], ["O", 0.292, 0.0331, 0.7057], ["B", 0.4632, 0.1973, 0.61], ["O", 0.4996, 0.1691, 0.6831], ["B", 0.0088, 0.266, 0.9526], ["O", 0.2075, 0.3526, 0.6842], ["O", 0.3917, 0.0304, 0.8523], ["O", 0.6422, 0.6322, 0.6871], ["B", 0.2375, 0.3574, 0.7103], ["O", 0.9869, 0.1599, 0.6279], ["O", 0.3086, 0.6957, 0.5957], ["B", 0.5131, 0.3765, 0.879], ["O", 0.8555, 0.7353, 0.6654], ["O", 0.5406, 0.445, 0.8141], ["O", 0.4202, 0.7991, 0.8876], ["B", 0.1175, 0.2355, 0.9157], ["O", 0.466, 0.0003, 0.7551], ["O", 0.1014, 0.8312, 0.7243], ["O", 0.6254, 0.4849, 0.6298], ["O", 0.8757, 0.2234, 0.9627], ["O", 0.0202, 0.9907, 0.963], ["B", 0.5454, 0.0301, 0.7742], ["O", 0.0918, 0.1014, 0.9225], ["Zn", 0.5503, 0.2016, 0.843], ["B", 0.121, 0.0992, 0.8435], ["Zn", 0.759, 0.749, 0.776], ["O", 0.8123, 0.6305, 0.5988], ["O", 0.3863, 0.4143, 0.6323], ["O", 0.6595, 0.7333, 0.6438], ["O", 0.6349, 0.0527, 0.7935], ["O", 0.8261, 0.0315, 0.8089], ["B", 0.6591, 0.4352, 0.8093], ["B", 0.6569, 0.5498, 0.9093], ["B", 0.6171, 0.3401, 0.7293], ["O", 0.7622, 0.0381, 0.7236], ["O", 0.6492, 0.3829, 0.7556], ["B", 0.2608, 0.4012, 0.6229], ["O", 0.7918, 0.1868, 0.6861], ["B", 0.7069, 0.3628, 0.8989], ["Zn", 0.2308, 0.0577, 0.9424], ["B", 0.7073, 0.8803, 0.9374], ["O", 0.3397, 0.861, 0.6277], ["Zn", 0.9108, 0.4232, 0.7026], ["O", 0.548, 0.5273, 0.9652], ["B", 0.48, 0.4986, 0.7971], ["O", 0.1831, 0.0393, 0.747], ["O", 0.5784, 0.7992, 0.7215], ["O", 0.7803, 0.633, 0.7485], ["B", 0.2403, 0.3565, 0.7786], ["B", 0.4728, 0.8952, 0.619], ["B", 0.6743, 0.0826, 0.6754], ["O", 0.211, 0.2203, 0.7721], ["B", 0.9633, 0.8478, 0.6518], ["O", 0.3344, 0.4254, 0.798], ["O", 0.2349, 0.3156, 0.9009], ["O", 0.5173, 0.0137, 0.9611], ["O", 0.8471, 0.9612, 0.9289], ["O", 0.209, 0.353, 0.5981], ["B", 0.186, 0.8168, 0.9362], ["O", 0.6728, 0.6455, 0.9272], ["Zn", 0.4797, 0.6507, 0.6959], ["B", 0.5159, 0.0581, 0.936], ["B", 0.51, 0.4836, 0.6187], ["O", 0.0938, 0.4947, 0.6787], ["O", 0.8369, 0.1731, 0.5959], ["O", 0.6396, 0.3196, 0.965], ["O", 0.9947, 0.4952, 0.5975], ["O", 0.3779, 0.2043, 0.9657], ["O", 0.0328, 0.0079, 0.5998], ["B", 0.207, 0.6238, 0.6847], ["Zn", 0.5029, 0.7459, 0.7594], ["O", 0.1677, 0.8111, 0.5957], ["O", 0.3111, 0.487, 0.7233], ["O", 0.4766, 0.2377, 0.7262], ["O", 0.2259, 0.9165, 0.9165], ["Zn", 0.3449, 0.9216, 0.8863], ["O", 0.5539, 0.5024, 0.8899], ["B", 0.6403, 0.8076, 0.6239], ["B", 0.2038, 0.1747, 0.7464], ["B", 0.1403, 0.6015, 0.953], ["O", 0.1781, 0.41, 0.7631], ["B", 0.7134, 0.9834, 0.7923], ["O", 0.53, 0.9923, 0.5981], ["O", 0.6772, 0.3373, 0.8211], ["O", 0.6116, 0.843, 0.9174], ["B", 0.2813, 0.0138, 0.836], ["O", 0.1448, 0.6811, 0.9312], ["O", 0.6188, 0.1134, 0.6521], ["Zn", 0.6826, 0.1704, 0.6145], ["O", 0.2876, 0.0106, 0.8093], ["O", 0.7707, 0.2963, 0.907], ["B", 0.2618, 0.7769, 0.6063], ["O", 0.0535, 0.0889, 0.82], ["O", 0.1221, 0.2908, 0.9667], ["O", 0.5253, 0.9999, 0.9129], ["O", 0.3127, 0.6553, 0.7537], ["O", 0.4517, 0.1725, 0.637], ["B", 0.9258, 0.227, 0.6179], ["O", 0.515, 0.5436, 0.595], ["O", 0.5928, 0.2662, 0.5974], ["O", 0.6759, 0.8765, 0.7756], ["O", 0.5464, 0.8483, 0.6322], ["O", 0.4942, 0.1715, 0.9311], ["O", 0.5997, 0.3172, 0.8788], ["B", 0.2563, 0.2758, 0.8765], ["O", 0.0284, 0.2775, 0.925], ["B", 0.9331, 0.0039, 0.8061], ["O", 0.9261, 0.9438, 0.6429], ["O", 0.3839, 0.2982, 0.8678], ["O", 0.7019, 0.8406, 0.5997], ["O", 0.938, 0.9083, 0.7895], ["B", 0.9782, 0.0343, 0.6224], ["O", 0.2587, 0.6228, 0.9647], ["B", 0.1966, 0.9674, 0.7251], ["O", 0.9612, 0.6168, 0.704], ["O", 0.3374, 0.1394, 0.5973], ["B", 0.1984, 0.4543, 0.668], ["B", 0.676, 0.6115, 0.9541], ["B", 0.8313, 0.1721, 0.7129], ["O", 0.0912, 0.868, 0.649], ["O", 0.8041, 0.6572, 0.965], ["O", 0.2096, 0.7306, 0.6982], ["B", 0.0899, 0.7249, 0.708], ["O", 0.206, 0.2344, 0.723], ["O", 0.1901, 0.8685, 0.962], ["B", 0.4213, 0.1484, 0.7054], ["B", 0.5175, 0.8699, 0.9059], ["B", 0.7165, 0.7009, 0.6647], ["O", 0.3196, 0.6131, 0.6753], ["Zn", 0.83, 0.3606, 0.9423], ["B", 0.5075, 0.2397, 0.9548], ["O", 0.9085, 0.3241, 0.6319], ["O", 0.7584, 0.5357, 0.7916], ["Zn", 0.1861, 0.9685, 0.6185], ["O", 0.6738, 0.8442, 0.9631], ["B", 0.2663, 0.5243, 0.7476], ["B", 0.9181, 0.4433, 0.6196], ["O", 0.1695, 0.0107, 0.8499], ["O", 0.5502, 0.608, 0.7804], ["B", 0.7334, 0.517, 0.7644]]}, "definitions": "The barrier for holes is the channel's valence edge less the insulator's, and that for electrons is the insulator's conduction edge less the channel's. By our own rule, the glass's valence edge passes over one filled level for every 20 anions, which in oxides usually puts it 0.2 to 0.7 eV under the highest, and with nitrogen can put it further. Its conduction edge passes over up to as many empty levels that are spread over fewer than ten atoms.", "run_times": ["r²SCAN and HSE06 on the channel's crystal (4 atoms): 11 s on 16 vCPUs (Intel Xeon).", "melt, quench and vibrations of the glass with PET-MAD, 6 runs (132 atoms): 1,327 to 2,971 s each on 4 vCPUs (AMD EPYC, Intel Xeon).", "r²SCAN relaxation of the glass in the DFT code, 6 runs (132 atoms): 280 to 885 s each on 16 vCPUs (Intel Xeon).", "levels of the glass in the DFT code, once with HSE06 and twice with dielectric-dependent PBE0, 6 runs (132 atoms): 388 to 626 s each on 16 vCPUs (Intel Xeon).", "melt and quench of the insulator on the channel with PET-MAD, 10 runs (321 atoms): 849 to 1,729 s each on 16 vCPUs (AMD EPYC, Intel Xeon).", "r²SCAN relaxation of the stack in the DFT code, 10 runs (411 atoms): 554 to 1,565 s each on 16 vCPUs (Intel Xeon)."]}